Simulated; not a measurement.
{"material": "amorphous SiO₂/largely crystalline HfO₂ with an oxide layer of 75% Tc and 25% B", "family": "dipole layers between amorphous silica and largely crystalline hafnia", "design": {"dopant": "B", "codopant": "Tc", "share": 75}, "added_cations_1e14_per_cm2": {"B": 1.81, "Tc": 5.44}, "method": "Learned potentials made this structure. NEP89 quenched the two films, and PET-MAD relaxed them, and then, with every mass set to 25 u, melted the middle of the stack at 5000 K, held it at 3200 K for 4.5 ps, cooled it to 1400 K in 9 ps and then to 100 K, and relaxed it. r²SCAN at 500 eV (PAW, Γ point, dipole correction) then relaxed it for up to 12 steps, towards 0.12 eV/Å. Atoms tagged 0 stayed where the potentials put them, and those tagged 2 moved as one body. The undoped stacks' and crystalline oxides' values were calculated beforehand in the DFT code, with the same PAW files. A threshold shift is the vacuum step of a blank, which is the same stack with a layer of HfO₂, less this stack's. In trials with Tc alone, no chain of bonds joined the silica to the hafnia in 8 of 11 cells. The shift of such a cell is that of two separate faces with the oxide between them, and not of a bonded gate stack.", "check_against_measurements": {"summary": "This method missed its check against measured shifts twice. At first, against the stack with no layer, only three of La, Al, Y, Mg and Sc had the right sign, where four were asked. The blank was brought in after that, and Ti, Ta, Sr and three lanthanides were tried, the last with Y standing in for them in the melt. Differences between layers were then 0.32 V off (root mean square), where 0.25 was allowed and predicting no change gives 0.44. Against the blank, ten of the 11 shifts were too negative, and two of the three measured as positive weren't reproduced. The most negative shift was about twice the largest reported for it, and for the four new elements with negative measured shifts, differences were no better than predicting none. So the check supports a large change's direction, and not its size. Most measured doses are unknown, and two values are inferred from abstracts. The other elements, and the gap, thickness and energy, are unchecked.", "properties": {"threshold shift": {"bar": "missed, with differences between layers 0.32 V off, where 0.25 was allowed and predicting no change gives 0.44, and two of three measured positive shifts not reproduced", "least_change_taken_as_resolved": "0.75 V"}}}, "limits": "There is no silicon channel, gate metal or fixed charge, and the layer was put at the interface by hand. The potentials have no explicit long-range electrostatics. PET-MAD's energies favour large dipoles more than r²SCAN's do, so it probably exaggerates differences between layers. The slab's free faces can set its gap. The melt's height is fixed by an assumed volume for each oxide, which the added thickness mostly repeats.", "zero_of_the_shifts": "The blank only adds HfO₂ to HfO₂, which should shift nothing, yet its vacuum step lies 0.26 ± 0.05 V from that of the stack with no layer, for an unknown cause. So the zero of these shifts is unsure by about that much, and those from the blank were mostly more negative than the measured ones.", "failed": "Only 91 of the 128 cells gave a value, which is too few for a fair mean. Left out: 36 because the gap was under 0.2 eV; 1 because an atom of the melt reached an outer face.", "run_times": ["melt and quench of 2 cells with the learned potential PET-MAD, 64 runs (176 atoms): 3,810 to 7,221 s each on 4 vCPUs (AMD EPYC).", "r²SCAN relaxation, 127 runs (176 atoms): 197 to 989 s each on 16 vCPUs (AMD EPYC, Intel Xeon).", "HSE06 single point, 3 runs (176 atoms): 1,290 to 1,454 s each on 16 vCPUs (AMD EPYC, Intel Xeon)."]}